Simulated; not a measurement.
{"formula": "MnSc2ZrS6", "space_group": "R3", "property": "band gap and magnetic moments under pressure", "method": {"name": "r²SCAN, from cells of slightly less and more volume with the shape and atoms relaxed, at 0 K", "program": "dft", "known_error": "In our tests of r²SCAN on nine mostly stiff crystals without moments, the gap's dE/d ln V was on average 1.0 eV from the measured one and its dE/dP 7 meV per GPa, though a soft crystal's error per GPa can be many times that, and those tests say nothing of a magnet's slopes."}, "notes": ["The remaining notes are on the crystal's structure and ground state.", "r²SCAN can choose the wrong magnetic order, or give one to a crystal that really has none."], "caution": "The crystal's structure or ground state is in some doubt; see the notes after the results.", "structure": {"cell": {"a": 6.429, "c": 17.606}, "sites": [["Mn", "3a", 0, 0, 0], ["Sc", "3a", 0, 0, 0.1949], ["Sc", "3a", 0, 0, 0.6965], ["Zr", "3a", 0, 0, 0.5048], ["S", "9b", -0.0028, 0.3084, 0.6009], ["S", "9b", 0.006, 0.6918, 0.1]], "relaxed_in": "r²SCAN", "starting_structure": "a calculated one from the Alexandria database"}, "values": {"gap_slope_with_pressure_meV_per_GPa": -39.1, "gap_slope_with_log_volume_eV": 3.24, "least_direct_gap_slope_with_log_volume_eV": 3.34, "log_moment_slope_with_log_volume": 0.11, "hydrostatic_bulk_modulus_GPa": 82.9}, "ground_state": {"method": "r²SCAN", "program": "dft", "energy_above_hull_meV_per_atom": 56, "band_gap_eV": 1.46, "magnetic_order": "antiferromagnetic"}, "notes_on_the_results": {"notes": ["With 2% less and more volume (steps of 0.02 in ln V), and the shape and atoms relaxed, in the same magnetic order, the pressure changes by +1.72 and −1.59 GPa, which is a bulk modulus of 82.9 GPa. Each 1% of volume changes a by 0.34% and c by 0.33%.", "The r²SCAN gap changes by −67 meV when squeezed and by +63 meV when stretched, so dE/d ln V is 3.24 eV and dE/dP is −39.1 meV per GPa.", "The least direct gap changes by −69 meV when squeezed and by +65 meV when stretched, so its dE/d ln V is 3.34 eV and its dE/dP is −40.3 meV per GPa.", "The integral of the spin density's size, which is 0.49 μB per atom, changes by −0.23% when squeezed and by +0.21% when stretched, so d ln m/d ln V is 0.11.", "The remaining notes are on the crystal's structure and ground state.", "Without a U, the gap in r²SCAN of a compound with moments on an open d shell can be several times too narrow."]}, "run_times": {"this_property": ["r²SCAN relaxation in a fixed cell, 9 runs (20 atoms, 108 k-points, spin-polarised): from 78 s (3 steps) to 2.5 min (5 steps) on 16 vCPUs (AMD EPYC), summing to 18 min.", "r²SCAN single point with band energies, 3 runs (20 atoms, 108 k-points, bands at 57 k-points, spin-polarised): 55 to 65 s each on 16 vCPUs (AMD EPYC), summing to 3.1 min.", "Together these used 5.6 vCPU-hours."]}}